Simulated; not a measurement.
{"formula": "Sr2UTiS6", "space_group": "C2/m", "property": "band gap", "method": {"name": "HSE06, without phonons or spin–orbit coupling", "program": "dft", "known_error": "We have no test on such magnets, and in our tests on four magnetic dioxides of actinides HSE06 missed the measured gap by 0.3 eV on average."}, "notes": ["The least direct gap is taken within one spin.", "HSE06's band edges were sought on its k-mesh, at points where the ground state's bands lie at or near their edges, and where its own levels pointed to a narrower gap. So a place that symmetry doesn't fix is usually taken from those bands, and is only rough.", "HSE06 can hold up moments and open a false gap in a compound that is really a metal, as many with one d electron or a mixed valence are.", "HSE06 with spin–orbit coupling isn't set up here for magnets.", "Spin–orbit coupling, which is left out, splits a partly filled f shell, and may change this gap markedly.", "Coordinates of k are in the reciprocal axes of the conventional cell.", "The remaining notes are on the crystal's structure and ground state.", "A partly filled 5f shell has several states in r²SCAN, and a calculation can end in one that is up to 0.1 eV per atom above the lowest, with another gap and another ranking of the magnetic orders.", "The ground state's moments on uranium are the spins alone, without the orbital moments that spin–orbit coupling brings. The real moments on uranium, and their order, may be quite different, or they may vanish.", "r²SCAN puts the filled 5f levels of uranium too high and the empty ones too low, which can close a gap, and then makes its magnetic order unreliable.", "Without a U, r²SCAN can turn an insulating sulfide or selenide with moments into a metal, as r²SCAN did GaV₄S₈ in our tests, though most such metals had no gap in HSE06 either.", "r²SCAN can give a metal moments that are too large, or that the real one lacks, and can choose the wrong order."], "structure": {"cell": {"a": 11.942, "b": 6.982, "c": 7.041, "beta": 125.02}, "sites": [["Sr", "4i", 0.2464, 0, 0.7277], ["U", "2a", 0, 0, 0], ["Ti", "2d", 0, 0.5, 0.5], ["S", "4i", 0.2591, 0, 0.1622], ["S", "8j", 0.0535, 0.2567, 0.3126]], "relaxed_in": "r²SCAN", "starting_structure": "a calculated one from the Alexandria database"}, "values": {"band_gap_eV": 0.92, "gap_type": "indirect", "valence_top_at": "near k = (0, 0.5, 0.5)", "conduction_bottom_at": "zone-boundary point k = (0, 0, 0.5)", "least_direct_gap_eV": 1.17, "least_direct_gap_at": "near k = (0.07, 0.27, −0.51)", "band_gap_with_spin_orbit_eV": null}, "ground_state": {"method": "r²SCAN", "program": "dft", "energy_above_hull_meV_per_atom": 69, "band_gap_eV": 0.0, "band_gap_with_spin_orbit_eV": 0.0, "magnetic_order": "ferromagnetic"}, "notes_on_the_results": {"notes": ["Both edges belong to the majority spin.", "The structure was relaxed as a metal's, since r²SCAN leaves it no gap."]}, "run_times": {"this_property": ["HSE06 single point with band energies, 2 runs (10 atoms, 4×4×4 k-mesh, bands at 7 k-points, spin-polarised): 3.4 to 6.6 min each on 16 vCPUs.", "PBEsol+U single point, 2 runs (10 atoms, 16 k-points, spin-polarised): 11 to 94 s each on 4 vCPUs (Intel Xeon).", "PBEsol+U search for the lowest filling of the orbitals (10 atoms, 16 k-points, spin-polarised, light settings): 37 s on 4 vCPUs (Intel Xeon).", "Together these used 2.8 vCPU-hours."]}}